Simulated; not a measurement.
{"series": "The ions of Ru(CO)ₙ, in the gas", "what_changes": "the number of CO ligands, n", "about": "These values are gathered from the members' own records, and the series may have further members that aren't given here. A pair of members is compared in the methods that have both. The methods disagree on it if two put it in opposite orders, each by more than any stated margin, and it's otherwise too close to tell if one is within that margin. Signs are counted likewise. A percentage is null where the mean size is within the margin. Agreement between methods doesn't show that they're right.", "quantities": [{"quantity": "the vertical ionisation energy, in eV", "methods_and_checks": ["Single points in PySCF, in a triple-zeta basis with diffuse functions (quadruple zeta for CCSD(T)), on ωB97X-D3(BJ) structures, with a shared spin–orbit shift and, unless the value is vertical, zero-point energy. A member may never have been made. The check that follows covers only the members that are marked as within it. On 24 measured vertical ionisation energies of transition metals' compounds (d⁰ and d¹⁰ halides and oxides, metallocenes and two carbonyls), ωB97M-V is off by a mean of 0.22 eV (2.3%), which passes the limit of 5% that was set beforehand, as do its trends."], "members": [{"member": "Ru(CO)", "ωB97M-V": 7.68, "PBE0-D3(BJ)": 7.75, "r²SCAN-D4": 7.87, "B2GP-PLYP-D3(BJ)": 7.85, "CCSD(T)": 7.7}, {"member": "Ru(CO)2", "ωB97M-V": 7.45, "PBE0-D3(BJ)": 7.56, "r²SCAN-D4": 7.63, "B2GP-PLYP-D3(BJ)": 7.89, "CCSD(T)": 7.74}, {"member": "Ru(CO)3", "ωB97M-V": 7.92, "PBE0-D3(BJ)": 8.1, "r²SCAN-D4": 8.23, "B2GP-PLYP-D3(BJ)": 8.4, "CCSD(T)": 8.19}, {"member": "Ru(CO)4", "ωB97M-V": 8.12, "PBE0-D3(BJ)": 8.32, "r²SCAN-D4": 8.47, "B2GP-PLYP-D3(BJ)": 8.61, "CCSD(T)": 8.35}, {"member": "Ru(CO)5", "ωB97M-V": 8.44, "PBE0-D3(BJ)": 8.6, "r²SCAN-D4": 8.68, "B2GP-PLYP-D3(BJ)": 8.81}], "agreement": {"margin": 0.05, "all methods": {"on_each_member's_sign": {"agree": 5, "disagree": 0}, "on_each_pair's_order": {"agree": 9, "disagree": 0, "too_close_to_tell": 1}}, "PBE0-D3(BJ) against ωB97M-V": {"on_each_member's_sign": {"agree": 5, "disagree": 0}, "on_each_pair's_order": {"agree": 10, "disagree": 0}, "mean_difference": 0.144, "mean_absolute_difference_as_percent_of_the_mean_size": 1.8, "mean_absolute_difference_in_changes_between_members_as_percent_of_their_mean_size": 13.6}, "r²SCAN-D4 against ωB97M-V": {"on_each_member's_sign": {"agree": 5, "disagree": 0}, "on_each_pair's_order": {"agree": 10, "disagree": 0}, "mean_difference": 0.254, "mean_absolute_difference_as_percent_of_the_mean_size": 3.2, "mean_absolute_difference_in_changes_between_members_as_percent_of_their_mean_size": 19.0}, "B2GP-PLYP-D3(BJ) against ωB97M-V": {"on_each_member's_sign": {"agree": 5, "disagree": 0}, "on_each_pair's_order": {"agree": 9, "disagree": 0, "too_close_to_tell": 1}, "mean_difference": 0.39, "mean_absolute_difference_as_percent_of_the_mean_size": 4.9, "mean_absolute_difference_in_changes_between_members_as_percent_of_their_mean_size": 31.0}, "CCSD(T) against ωB97M-V": {"on_each_member's_sign": {"agree": 4, "disagree": 0}, "on_each_pair's_order": {"agree": 5, "disagree": 0, "too_close_to_tell": 1}, "mean_difference": 0.203, "mean_absolute_difference_as_percent_of_the_mean_size": 2.6, "mean_absolute_difference_in_changes_between_members_as_percent_of_their_mean_size": 37.8}}}, {"quantity": "the adiabatic ionisation energy, in eV", "methods_and_checks": ["Single points in PySCF, in a triple-zeta basis with diffuse functions (quadruple zeta for CCSD(T)), on ωB97X-D3(BJ) structures, with a shared spin–orbit shift and, unless the value is vertical, zero-point energy. A member may never have been made. Each ion has the lowest form that any start reached. Other isomers weren't searched for, and may lie lower. The check that follows covers only the members that are marked as within it. On 23 measured adiabatic ionisation energies of transition metals' compounds (small oxides, carbonyls, Cp compounds and three monofluorides), ωB97M-V is off by a mean of 0.22 eV (2.9%), which passes the limit of 5% that was set beforehand, as do its trends."], "members": [{"member": "Ru(CO)", "ωB97M-V": 7.4, "PBE0-D3(BJ)": 7.59, "r²SCAN-D4": 7.8, "B2GP-PLYP-D3(BJ)": 7.68, "CCSD(T)": 7.53}, {"member": "Ru(CO)2", "note": "ωB97M-V is 0.42 eV from CCSD(T) for this value, so the main value is unsure.", "ωB97M-V": 7.21, "PBE0-D3(BJ)": 7.44, "r²SCAN-D4": 7.6, "B2GP-PLYP-D3(BJ)": 7.82, "CCSD(T)": 7.63}, {"member": "Ru(CO)3", "note": "ωB97M-V is 0.38 eV from CCSD(T) for this value, so the main value is unsure.", "ωB97M-V": 7.16, "PBE0-D3(BJ)": 7.47, "r²SCAN-D4": 7.69, "B2GP-PLYP-D3(BJ)": 7.8, "CCSD(T)": 7.53}, {"member": "Ru(CO)4", "ωB97M-V": 7.14, "PBE0-D3(BJ)": 7.47, "r²SCAN-D4": 7.72, "B2GP-PLYP-D3(BJ)": 7.79, "CCSD(T)": 7.47}, {"member": "Ru(CO)5", "ωB97M-V": 7.39, "PBE0-D3(BJ)": 7.63, "r²SCAN-D4": 7.79, "B2GP-PLYP-D3(BJ)": 7.87}], "agreement": {"margin": 0.05, "all methods": {"on_each_member's_sign": {"agree": 5, "disagree": 0}, "on_each_pair's_order": {"agree": 2, "disagree": 5, "too_close_to_tell": 3}}, "PBE0-D3(BJ) against ωB97M-V": {"on_each_member's_sign": {"agree": 5, "disagree": 0}, "on_each_pair's_order": {"agree": 6, "disagree": 0, "too_close_to_tell": 4}, "mean_difference": 0.26, "mean_absolute_difference_as_percent_of_the_mean_size": 3.6, "mean_absolute_difference_in_changes_between_members_as_percent_of_their_mean_size": 48.0}, "r²SCAN-D4 against ωB97M-V": {"on_each_member's_sign": {"agree": 5, "disagree": 0}, "on_each_pair's_order": {"agree": 6, "disagree": 1, "too_close_to_tell": 3}, "mean_difference": 0.46, "mean_absolute_difference_as_percent_of_the_mean_size": 6.3, "mean_absolute_difference_in_changes_between_members_as_percent_of_their_mean_size": 68.0}, "B2GP-PLYP-D3(BJ) against ωB97M-V": {"on_each_member's_sign": {"agree": 5, "disagree": 0}, "on_each_pair's_order": {"agree": 2, "disagree": 3, "too_close_to_tell": 5}, "mean_difference": 0.532, "mean_absolute_difference_as_percent_of_the_mean_size": 7.3, "mean_absolute_difference_in_changes_between_members_as_percent_of_their_mean_size": 120.0}, "CCSD(T) against ωB97M-V": {"on_each_member's_sign": {"agree": 4, "disagree": 0}, "on_each_pair's_order": {"agree": 2, "disagree": 1, "too_close_to_tell": 3}, "mean_difference": 0.312, "mean_absolute_difference_as_percent_of_the_mean_size": 4.3, "mean_absolute_difference_in_changes_between_members_as_percent_of_their_mean_size": 109.6}}}, {"quantity": "the adiabatic electron affinity, in eV", "methods_and_checks": ["Single points in PySCF, in a triple-zeta basis with diffuse functions (quadruple zeta for CCSD(T)), on ωB97X-D3(BJ) structures, with a shared spin–orbit shift and, unless the value is vertical, zero-point energy. A member may never have been made. Each ion has the lowest form that any start reached. Other isomers weren't searched for, and may lie lower. The check that follows covers only the members that are marked as within it. On 36 measured adiabatic electron affinities of transition metals' compounds (mostly oxides and carbonyls, with only two halides), ωB97M-V is off by a mean of 0.20 eV (9.8%), which passes the limit of 12% that was set beforehand, as do its trends."], "members": [{"member": "Ru(CO)", "note": "ωB97M-V is 0.42 eV from CCSD(T) for this value, so the main value is unsure. In the reference determinant of CCSD(T), Ru(CO)⁻ is a mixture of spins (⟨S²⟩ is 1.14, against 0.75 for a pure doublet), which makes CCSD(T) and B2GP-PLYP-D3(BJ) less sure.", "ωB97M-V": 0.92, "PBE0-D3(BJ)": 1.03, "r²SCAN-D4": 1.2, "B2GP-PLYP-D3(BJ)": 1.07, "CCSD(T)": 1.33}, {"member": "Ru(CO)2", "ωB97M-V": 1.18, "PBE0-D3(BJ)": 1.37, "r²SCAN-D4": 1.5, "B2GP-PLYP-D3(BJ)": 1.38, "CCSD(T)": 1.32}, {"member": "Ru(CO)3", "ωB97M-V": 1.58, "PBE0-D3(BJ)": 1.81, "r²SCAN-D4": 2.0, "B2GP-PLYP-D3(BJ)": 1.99, "CCSD(T)": 1.79}, {"member": "Ru(CO)4", "ωB97M-V": 1.7, "PBE0-D3(BJ)": 1.93, "r²SCAN-D4": 2.12, "B2GP-PLYP-D3(BJ)": 1.96, "CCSD(T)": 1.79}, {"member": "Ru(CO)5", "ωB97M-V": 0.56, "PBE0-D3(BJ)": 0.81, "r²SCAN-D4": 1.01, "B2GP-PLYP-D3(BJ)": 0.73}], "agreement": {"margin": 0.05, "all methods": {"on_each_member's_sign": {"agree": 5, "disagree": 0}, "on_each_pair's_order": {"agree": 8, "disagree": 0, "too_close_to_tell": 2}}, "PBE0-D3(BJ) against ωB97M-V": {"on_each_member's_sign": {"agree": 5, "disagree": 0}, "on_each_pair's_order": {"agree": 10, "disagree": 0}, "mean_difference": 0.202, "mean_absolute_difference_as_percent_of_the_mean_size": 17.0, "mean_absolute_difference_in_changes_between_members_as_percent_of_their_mean_size": 10.9}, "r²SCAN-D4 against ωB97M-V": {"on_each_member's_sign": {"agree": 5, "disagree": 0}, "on_each_pair's_order": {"agree": 10, "disagree": 0}, "mean_difference": 0.378, "mean_absolute_difference_as_percent_of_the_mean_size": 31.8, "mean_absolute_difference_in_changes_between_members_as_percent_of_their_mean_size": 15.0}, "B2GP-PLYP-D3(BJ) against ωB97M-V": {"on_each_member's_sign": {"agree": 5, "disagree": 0}, "on_each_pair's_order": {"agree": 9, "disagree": 0, "too_close_to_tell": 1}, "mean_difference": 0.238, "mean_absolute_difference_as_percent_of_the_mean_size": 20.0, "mean_absolute_difference_in_changes_between_members_as_percent_of_their_mean_size": 20.7}, "CCSD(T) against ωB97M-V": {"on_each_member's_sign": {"agree": 4, "disagree": 0}, "on_each_pair's_order": {"agree": 4, "disagree": 0, "too_close_to_tell": 2}, "mean_difference": 0.213, "mean_absolute_difference_as_percent_of_the_mean_size": 15.8, "mean_absolute_difference_in_changes_between_members_as_percent_of_their_mean_size": 37.6}}}, {"quantity": "the peak of the total cross section for ionisation by electrons, in Å²", "methods_and_checks": ["The binary-encounter-Bethe (BEB) model, on PySCF's Hartree–Fock orbitals with its threshold moved to DFT's ionisation energy, or on G₀W₀'s levels from ωB97X-D3(BJ). Both have core potentials beyond Ne. On 1 measured peak cross section of a transition metal's compound, BEB on Hartree–Fock's levels is off by 0.30 Å² (2.0%), but that is too few to judge."], "members": [{"member": "Ru(CO)", "BEB on Hartree–Fock's levels": 9.43, "BEB on G₀W₀'s levels": 11.1}, {"member": "Ru(CO)2", "BEB on Hartree–Fock's levels": 11.6, "BEB on G₀W₀'s levels": 13.5}, {"member": "Ru(CO)3", "BEB on Hartree–Fock's levels": 13.4, "BEB on G₀W₀'s levels": 15.7}, {"member": "Ru(CO)4", "BEB on Hartree–Fock's levels": 15.4, "BEB on G₀W₀'s levels": 18.2}, {"member": "Ru(CO)5", "BEB on Hartree–Fock's levels": 17.3, "BEB on G₀W₀'s levels": 20.3}], "agreement": {"BEB on G₀W₀'s levels against BEB on Hartree–Fock's levels": {"on_each_member's_sign": {"agree": 5, "disagree": 0}, "on_each_pair's_order": {"agree": 10, "disagree": 0}, "mean_difference": 2.33, "mean_absolute_difference_as_percent_of_the_mean_size": 17.4, "mean_absolute_difference_in_changes_between_members_as_percent_of_their_mean_size": 18.2}}}, {"quantity": "the mean static electronic polarisability, in Å³", "methods_and_checks": ["ωB97M-V without its VV10 term, in PySCF, with all electrons in x2c-TZVPPall and diffuse functions. The polarisability is the electronic part alone, from the dipole in small static fields. The check that follows covers only the members that are marked as within it. On 16 measured polarisabilities (of hydrides, halides, three metallocenes and OsO4), ωB97M-V is off by a mean of 0.31 Å³ (3.6%), which passes the limit of 6% that was set beforehand, as do its trends."], "members": [{"member": "Ru(CO)", "ωB97M-V": 8.11}, {"member": "Ru(CO)2", "ωB97M-V": 10.3}, {"member": "Ru(CO)3", "ωB97M-V": 12.8}, {"member": "Ru(CO)4", "ωB97M-V": 15.3}, {"member": "Ru(CO)5", "ωB97M-V": 16.6}]}]}